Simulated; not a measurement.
{"formula": "AgIn5S8", "space_group": "F-43m", "property": "point defect", "of": {"defect": "Ag on In's site", "site": ["In", "4c", 0.25, 0.25, 0.25]}, "method": {"name": "DD-RSH-CAM supercell at one k-point, with the atoms held where r²SCAN left them after a search in PBEsol, and corrected for its size", "program": "VASP 6.6.1, with our DFT code for the band gap and the permittivities, and pydefect 0.10.1 for the correction"}, "notes": ["Those differ slightly, which adds to the error of any difference between the runs, and can by itself fail a check.", "VASP then ran DD-RSH-CAM on four of the defect's structures and on the perfect cell, with the atoms held. Those are the states that were stable in r²SCAN or might become so, with any other spin that lay lowest in PBEsol but that neither of the two could hold, and the hybrid hasn't tested any other charge. The valence-band top is the perfect cell's highest level, moved by r²SCAN's step from its k-point to the true top, and the gap of 1.3 eV is DD-RSH-CAM's by our DFT code. DD-RSH-CAM's share of exact exchange falls from 100% at short range to 14% at long range, which is the inverse of the crystal's electronic permittivity, and is half way between at 0.4 Å.", "The remaining notes are on the crystal's structure and ground state.", "r²SCAN puts Cu's and Ag's filled d levels too high, so such a compound's gap is typically 0.6 to 1.1 eV too narrow, and can close."], "caution": "Some of these results are doubtful; see the notes after them.", "structure": {"cell": {"a": 10.882}, "sites": [["Ag", "4a", 0, 0, 0], ["In", "4c", 0.25, 0.25, 0.25], ["In", "16e", 0.6309, 0.6309, 0.6309], ["S", "16e", 0.3839, 0.3839, 0.3839], ["S", "16e", 0.8676, 0.8676, 0.8676]], "relaxed_in": "r²SCAN", "starting_structure": "a calculated one from the Materials Project"}, "values": {"stable_charges": null, "transition_levels": null}, "ground_state": {"method": "r²SCAN", "program": "our DFT code", "energy_above_hull_meV_per_atom": 0, "magnetic_order": "none"}, "notes_on_the_results": {"notes": ["Charges from +2 to −4 were calculated, in a supercell of 56 atoms whose images lie 10.9 Å apart. There, at one mean-value k-point, away from Γ, VASP relaxed 24 defect structures with PBEsol, and then, with r²SCAN, the best at each charge that the defect held. A relaxation stops, often at its first step in the second functional, once it is predicted to gain under 4 meV more in the first or 8 meV in the second, and that gain is counted. One that runs out of steps may have up to 50 meV left. The size correction (after Kumagai and Oba) uses a static permittivity of 12.8, from our DFT code's perturbation theory with r²SCAN. That functional gives this crystal a direct gap of only 0.51 eV, so the permittivity is a rough one, from a coarse k-mesh that avoids the points of high symmetry. Of two sites it is on the one that is lowest at a charge of −2, by 1.61 eV in PBEsol. Its other charges were started only there, and on another site its levels may differ.", "Its levels in DD-RSH-CAM aren't settled, since at a charge of +1 a carrier has a wide orbital, which in so small a cell gains up to 0.2 eV too much by exchange with itself.", "Counting from the valence-band top, the study from r²SCAN's energies, in HSE06's gap of 0.9 eV, has (0/−2) unsettled at 0.38 eV.", "These further numbers aren't settled. By DD-RSH-CAM's own states, at +2, +1, 0 and −2, (+1/0) lies 0.26 eV above the valence-band top, and (0/−2) lies 0.59 eV below the conduction-band bottom. The energy of so spread a hole depends on the cell. At its one k-point, the perfect crystal's highest filled level lies 0.04 eV below the valence-band top, and the hole gains up to 0.24 eV by exchange with itself.", "The remaining notes are on the crystal's structure and ground state.", "Learned potentials relaxed some other structures of this formula and put them higher, and DFT didn't calculate them, so one may still be lower."], "on_the_method": {"known_error": "This sort of defect wasn't checked systematically, but donors' levels deeper than 0.1 eV were 0.4 eV from measured ones on average, and anion vacancies' 0.2 eV."}}, "run_times": {"this_property": ["Our DFT code, r²SCAN DFPT permittivity and Born charges with their ground state (14 atoms, 5×5×5 k-mesh, further k-points of its own for the field's response): 37 s on 16 vCPUs (AMD EPYC).", "Our DFT code, RPA@r²SCAN dielectric matrix at one q-point with its ground state (14 atoms, 1 k-point, 1,344 empty bands, 150 eV screening cutoff): 24 s on 16 vCPUs (Intel Xeon).", "Our DFT code, DD-RSH-CAM single point (14 atoms, 4×4×4 k-mesh): 30 s on 16 vCPUs (AMD EPYC).", "Our DFT code, DD-RSH-CAM's screened stand-in single point with band energies (14 atoms, 4×4×4 k-mesh, bands at 1 k-point): 38 s on 16 vCPUs (AMD EPYC).", "Our DFT code, r²SCAN single point (14 atoms, 3×3×3 k-mesh): 5 s on 4 vCPUs (AMD EPYC 9R45).", "Our DFT code, HSE06 single point with band energies (14 atoms, 4×4×4 k-mesh, bands at 1 k-point): 77 s on 16 vCPUs (Intel Xeon).", "Our DFT code, HSE06 single point (14 atoms, 4×4×4 k-mesh): 43 s on 16 vCPUs (Intel Xeon).", "Our DFT code, r²SCAN single point with band energies (14 atoms, 4×4×4 k-mesh, bands at 4 k-points): 20 s on 4 vCPUs (Intel Xeon).", "Our DFT code, r²SCAN DFPT permittivity and Born charges with their ground state (14 atoms, 3×3×3 k-mesh): 5.4 min on 4 vCPUs (Intel Xeon).", "Our DFT code, r²SCAN DFPT Γ-point phonons with their ground state (14 atoms, 3×3×3 k-mesh): 10 min on 16 vCPUs (Intel Xeon).", "pydefect, finite-size charge corrections, 28 runs: 2 to 3 s each on 4 vCPUs (Intel Xeon), summing to 57 s.", "Its runs, timed or not, include those on the perfect crystal, and the semilocal search for the defect's structures."]}}